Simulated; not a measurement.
{"film": "amorphous In–Ga–Zn oxide (In:Ga:Zn = 2:3:1)", "defect": "a proton", "series": "Protons in whole cells of amorphous In–Ga–Zn oxides, from film to film", "method": "Plane-wave PAW DFT in our DFT code, at the one k-point (¼, ¼, ¼) and at the film's own fixed lattice. r²SCAN found the structures, with the middle of a smooth cutoff at 330 eV in the searches and then at 540 eV. HSE06, DD-PBE0 and HISS are single points at those structures, at 510 eV. DD-PBE0 has 1/ε∞ = 0.282 of exact exchange, by the film's calculated ε∞, and HISS is a double range-separated hybrid. An even number of electrons was relaxed without spin, and then tested for a lower magnetic state in r²SCAN, but not in the hybrids. \"HSE06, relaxed\" has each structure converged again in HSE06. The search alone was at the k-point (½, ½, ½). A site is named by the metals about its O in the perfect film. The proton was relaxed from three starts on every O, and from more on the lower ones, with no anneal of the film. The hydride was relaxed in holes throughout the cell, and again about the lowest. A minimum or a hop wasn't kept if its atoms that move over 0.5 Å are 20 or more, and form a chain across the cell, and so join their own images. A glass can relax for good when it's disturbed. So at low or limiting minima the defect was undone and the film relaxed, and any gain of over 0.05 eV was added back there, and at each minimum that is nearer to that film than to the first. That test can miss a gain, so a low site may still owe some of its depth to one. It can also find a gain that a form hadn't taken, which puts that form too high. At −1, H was also searched throughout the cell as a hydroxyl beside two electrons that metals trap, mostly by drawing two metals together as the O between them made way. That search was at (¼, ¼, ¼), and passed over any form whose undoing left the glass itself lower. Each such form has its own correction for images. It had no hops, so how fast it arises is unknown. Hops between those minima were then tried in rounds, the likeliest to carry the flow first, by nudged elastic bands or from guessed saddles, and each saddle was converged and relaxed down both sides. It gets the lesser of their gains, and lies no lower than either. A converged elastic band also joins its own ends, at its top, and a low one that failed to was run longer, with twice the images. A band can step over a narrow saddle or a gain, or pass through a minimum or a hop that spans the cell, and so may join its ends too low. The search paired only minima whose O lie within 3.5 Å in the perfect film, and tried at most two hops between two O. But the film can shift two O together, so a last stage also allowed pairs whose O lie further apart, and any hop that was guessed to be low. It tried those that were likely to lower the way across, in up to six rounds. The long-range barrier is the top of the lowest way that was found from a site to its own periodic image, over the cell's lowest site, without the zero-point energy. The diffusivity D is that of one defect in equilibrium on the whole periodic network, as the mean of three axes. The search aims at the lowest way in any direction, so D is often that of one channel, which repeats from cell to cell. Rates are from harmonic transition-state theory with quantum modes and no thermal expansion, times Skodje and Truhlar's tunnelling factor for a parabolic barrier. A prefactor is one saddle's rate divided by exp(−barrier/kT), so it includes the zero-point energy, which the barrier leaves out. Every method's rate has r²SCAN's prefactor, in which any other mode within 15 cm⁻¹ of zero counts as 15. The modes are the whole cell's, at the search's settings. A site's share of the time includes its vibrations' free energy, and a rate from the lowest site counts only for that site's share. Only the sites and saddles that matter most were converged at 540 eV, and have their own hybrids and modes. The rest keep the search's energies, moved as those moved on average, though a hybrid can reorder them by a few tenths of an eV. A linear fit of ours, of the hybrids' energies to interatomic distances, then picked any further minima of charge +1 that a hybrid might put under the lowest, and up to three of those were converged too. One was passed over if it lay in another relaxed film, or if its own or a neighbour's undoing showed a gain in r²SCAN, or by that fit one of over half its depth in a hybrid. No value is the fit's. It also picked saddles to converge, where their assumed heights made a hybrid's way across seem too low or too high. A step's free energy is never taken as lower than that of either end. Where unconverged minima more than halved D in that way, the weightiest were converged too. A missed hop would make D too low, and a missed deeper site too high. A real film also has rarer and deeper sites than one cell, and other defects that trap, so fewer defects should move more slowly there. A formation energy has the Fermi level at the same method's conduction edge, with the atoms at rest, counts O from ½O₂ and H from ½H₂, and has Kumagai and Oba's correction for a charge's images, as the mean over the cell's converged structures at that charge. The level is the Fermi level at which the lowest forms that were found at the two charges tie, wherever they lie in the cell. It's counted from that edge, so one in the gap is negative. D at the edge is for the Fermi level at the conduction edge, if the proton freely becomes the cell's lowest hydride or, where that was searched, its lowest hydroxyl beside two trapped electrons, which are assumed not to move. It counts H's own three modes in each. A hydride can in fact hop, which may raise it by several decades where the (+1/−1) level is in the gap, while a lower form at −1 would lower it. In, Ga and Zn count as bonded to O within 2.65, 2.35 and 2.5 Å, and to H within 2.45, 2.2 and 2.25. A bond to O is broken or made if it passes that by 0.15 Å on both sides.", "film's_making": "The film is modelled by 8 cubic, periodic and stoichiometric cells of 174 atoms, with no surface and no hydrogen of their own. A learned potential cooled each from a melt, at 10 K/ps from 1,900 to 700 K, at no pressure. r²SCAN relaxed the cells to zero pressure, though a cube keeps a shear stress of about 1 GPa, and aged them: it put a vacancy (neutral, and +2) or a proton at each O, or a hydride beside each metal atom, relaxed, undid that and relaxed again, and kept any form that was over 0.04 eV lower with no O–O or metal–metal bond. A wider search can still find lower ones. A sputtered or ALD film isn't made so, and its structure may differ.", "known_errors": "In six cells of different compositions, r²SCAN's search went on with more starts at every O and about 70% more hops, but within its limits on which minima it pairs. That moved the barrier by at most 0.04 eV (3%), and D at 300 °C by at most 0.4 of a decade. An anneal by a learned potential, of 32 ps at up to 900 K, then led to a deeper site in two, by 0.12 and 0.18 eV (9 and 15% of the barrier, and about a decade in D), or in all six, by up to 0.5, if changes that span the cell count. In 14 cells the lowest site and the two weightiest saddles were converged again in a cell eight times as large, in r²SCAN at the lower cutoff and with no new search. The heights of 27 saddles moved by 0.12 eV (root mean square; 9% of the mean barrier), and by up to 0.3, while 1 didn't converge. None of those cells was of lowered density. Some of a site's depth in a hybrid may be a gain of the film's that r²SCAN lacks. The remaining tests were of single hops in such films. At the full cutoff and with opposite finite differences, 12 hops' r²SCAN prefactors moved by 0.08 of a decade (root mean square; 20%), but the harmonic approximation itself wasn't tested. At the same structures, 31 r²SCAN barriers differed in VASP by 0.05 eV (root mean square; 6%). Against the RPA at the same structures, 36 barriers of defects with H were on average 12% lower in r²SCAN, and 7 to 8% in HSE06 and DD-PBE0, while HISS's scattered by 12%. For 24 of bare vacancies, the root mean square difference was 5% in HSE06 and DD-PBE0, 10% in r²SCAN and 14% in HISS.", "lab_check": "For H⁺ in crystalline In₂O₃, HSE06's diffusivity at 450 °C was 6 times the measured one, within our bar of 30 times, but its activation energy was 44% (0.21 eV) too high, which misses our bar of 25%. In amorphous InGaZnO₄, HSE06's diffusivity (a geometric mean of eight cells) was off from four measured ones by a factor of 12 (from the logarithms' root mean square), within the bar of 30, being about 12 times too low at 100 °C and 19 times too high at 400. Its activation energy was 54% (0.44 eV) over the slope through those four, which misses the bar of 25%, and the other methods' were 46 to 68% over. The search was widened after the first comparison, in which HSE06 had a factor of 14 and 61%. The four are from one study, by way of a later paper's figure, of films rich in H whose ratio we took to be 1:1:1, and don't lie on one line: deuterium's slope up to 200 °C is 0.89 eV, and H's from 300 °C is 1.29. In crystalline ZnO, where we set no bar as measured slopes disagree, HSE06's diffusivity at 300 °C was about 85 times two measured ones, which traps may lower. Models of films' anneals and transistors' drift that were built on like calculations have missed their tests against measurements.", "cell": {"name": "cell 5", "atoms": "In24 Ga36 Zn12 O102", "side_Å": 12.95, "film's_density_g/cm³": 5.81, "defects_per_cm³": "5e+20"}, "search": "456 relaxations and 385 tried hops (25 of them in the last stage) gave 320 minima and 289 saddles that were kept. Of those, 7 sites and 15 tops were converged at 540 eV and kept, which in r²SCAN at 300 °C have 98% of the defect's time and 60% of the resistance. The main ones are given.", "lowest_sites": [{"site": "O 133 (In2GaZn)", "hydrogen": [{"nearest_O_Å": 0.982, "next_O_Å": 1.8, "between_those_O_Å": 2.76, "nearest_O's_metals": "Ga at 1.91 Å (4 O), In at 2.26 Å (5 O), Zn at 2.44 Å (5 O)", "Bader_charge_e": 0.61}], "film's_change": {"furthest_move": "In by 0.51 Å", "move_over_0.5_Å": "1 In", "bonds_broken": "1 In–O", "bonds_made": "1 In–O"}, "over_the_lowest_eV": {"r²SCAN": 0.0, "HSE06": 0.01, "DD-PBE0": 0.05, "HISS": 0.21, "HSE06, relaxed": 0.0}, "share_of_the_defect's_time_in_r²SCAN": {"100 °C": "85%", "400 °C": "41%"}}, {"site": "O 88 (InGaZn)", "hydrogen": [{"nearest_O_Å": 0.984, "next_O_Å": 1.67, "between_those_O_Å": 2.65, "nearest_O's_metals": "Ga at 1.90 Å (5 O), In at 2.09 Å (6 O)", "Bader_charge_e": 0.63}], "film's_change": {"furthest_move": "O by 0.67 Å", "move_over_0.5_Å": "2 O", "bonds_broken": "1 In–O, 1 Ga–O and 2 Zn–O"}, "over_the_lowest_eV": {"r²SCAN": 0.08, "HSE06": 0.0, "DD-PBE0": 0.0, "HISS": 0.0, "HSE06, relaxed": 0.0}, "share_of_the_defect's_time_in_r²SCAN": {"100 °C": "6%", "400 °C": "12%"}}], "lowest_way_across_in_r²SCAN": {"steps": 11, "sites": "O 157 (In2Ga2), O 81 (In3), O 133 (In2GaZn), O 150 (InGaZn), O 146 (InGa2), O 157 (In2Ga2)"}, "limiting_steps": [{"step": "the proton moves to another O", "top": "a saddle", "sites": ["InGaZn", "In2Ga"], "H_moves_Å": 2.57, "film's_change": {"furthest_move": "O by 0.38 Å", "bonds_broken": "1 In–O"}, "hydrogen": [{"nearest_O_Å": 1.166, "next_O_Å": 1.28, "between_those_O_Å": 2.43, "nearest_O's_metals": "Ga at 1.88 Å (4 O), In at 2.22 Å (6 O), In at 2.48 Å (7 O)", "Bader_charge_e": 0.59}], "atoms_within_3.5_Å_of_the_moving_H_xyz": "H 0.00 0.00 0.00; O 0.51 0.52 0.91; O -0.35 -0.46 -1.14; In 1.62 0.36 -1.29; Ga -1.25 0.69 1.56; Zn -0.90 -2.15 -0.32; O -1.78 -1.09 1.53; O -2.51 1.22 0.31; O 2.29 -1.60 -0.98; Ga -2.01 -0.23 -2.25; O 1.05 2.38 -1.58; In 2.37 0.16 2.06; O -1.69 1.60 -2.41; O -2.74 -1.60 -1.17; O 3.32 0.70 0.16; O 0.23 -3.31 0.79; O 2.06 -1.95 2.01", "imaginary_wavenumber_cm⁻¹": 722, "over_the_lowest_site_eV": {"r²SCAN": 1.64, "HSE06": 1.67, "DD-PBE0": 1.72, "HISS": 1.93, "HSE06, relaxed": 1.67}, "prefactor_from_r²SCAN's_lowest_site_THz": {"100 °C": 670.0, "200 °C": 320.0, "300 °C": 200.0, "400 °C": 150.0}, "share_of_the_network's_resistance_in_r²SCAN": {"100 °C": "37%", "400 °C": "8%"}}, {"step": "the proton moves to another O", "top": "a saddle", "sites": ["InGaZn", "In2GaZn"], "H_moves_Å": 2.87, "film's_change": {"furthest_move": "Zn by 0.68 Å", "move_over_0.5_Å": "1 Zn", "bonds_broken": "1 Zn–O"}, "hydrogen": [{"nearest_O_Å": 1.234, "next_O_Å": 1.26, "between_those_O_Å": 2.49, "nearest_O's_metals": "Ga at 1.90 Å (4 O), In at 2.30 Å (6 O), In at 2.36 Å (6 O)", "Bader_charge_e": 0.58}], "atoms_within_3.5_Å_of_the_moving_H_xyz": "H 0.00 0.00 0.00; O -0.53 -0.17 1.10; O 0.47 0.24 -1.15; Zn 0.27 -1.68 -1.12; Ga -0.07 1.66 1.28; O -1.71 -0.95 -1.47; O -1.43 2.09 0.09; O 1.75 1.69 0.95; In -2.63 0.12 0.20; Ga -1.05 0.51 -2.52; In 2.40 1.18 -1.02; O 1.34 -2.55 0.40", "imaginary_wavenumber_cm⁻¹": 1159, "over_the_lowest_site_eV": {"r²SCAN": 1.71, "HSE06": 1.77, "DD-PBE0": 1.83, "HISS": 2.1, "HSE06, relaxed": 1.73}, "prefactor_from_r²SCAN's_lowest_site_THz": {"100 °C": 2100.0, "200 °C": 700.0, "300 °C": 380.0, "400 °C": 250.0}, "share_of_the_network's_resistance_in_r²SCAN": {"100 °C": "17%", "400 °C": "7%"}}, {"step": "the proton turns on its O", "top": "a saddle", "sites": ["In2Ga2"], "H_moves_Å": 1.93, "film's_change": {"furthest_move": "Zn by 0.44 Å", "bonds_broken": "1 In–O and 1 Zn–O", "bonds_made": "1 In–O and 1 Zn–O"}, "hydrogen": [{"nearest_O_Å": 0.965, "next_O_Å": 2.1, "between_those_O_Å": 2.77, "nearest_O's_metals": "Ga at 1.97 Å (5 O), Ga at 2.04 Å (5 O), In at 2.59 Å (6 O)", "Bader_charge_e": 0.55}], "atoms_within_3.5_Å_of_the_moving_H_xyz": "H 0.00 0.00 0.00; O -0.71 -0.26 0.59; O 0.42 1.95 -0.64; In 2.29 0.45 0.35; Ga -1.77 -1.59 -0.42; Ga -0.57 0.82 2.32; In -1.67 1.82 -0.62; O 1.99 -1.54 -0.61; O -1.97 -0.04 -1.82; O 1.26 0.29 2.38; O -0.64 -2.47 -1.67; Ga 1.06 -1.90 -2.16; O -2.31 1.51 1.55; O 2.74 0.87 -1.69; O -1.45 -2.86 1.06", "imaginary_wavenumber_cm⁻¹": 246, "over_the_lowest_site_eV": {"r²SCAN": 1.6, "HSE06": 1.56, "DD-PBE0": 1.57, "HISS": 1.67, "HSE06, relaxed": 1.56}, "prefactor_from_r²SCAN's_lowest_site_THz": {"100 °C": 9.8, "200 °C": 12.0, "300 °C": 13.0, "400 °C": 14.0}, "share_of_the_network's_resistance_in_r²SCAN": {"100 °C": "5%", "400 °C": "11%"}, "sets_the_barrier_in": ["HSE06", "HSE06, relaxed"]}, {"step": "the proton moves to another O", "top": "a saddle", "sites": ["InGa2", "In2Ga2"], "H_moves_Å": 2.67, "film's_change": {"furthest_move": "O by 0.59 Å", "move_over_0.5_Å": "1 O", "bonds_broken": "2 In–O, 1 Ga–O and 1 Zn–O", "bonds_made": "1 In–O and 1 Zn–O"}, "hydrogen": [{"nearest_O_Å": 1.155, "next_O_Å": 1.27, "between_those_O_Å": 2.41, "nearest_O's_metals": "Ga at 1.87 Å (4 O), Ga at 1.95 Å (5 O)", "Bader_charge_e": 0.62}], "atoms_within_3.5_Å_of_the_moving_H_xyz": "H 0.00 0.00 0.00; O 0.31 1.01 -0.46; O -0.39 -1.20 0.17; Ga -0.70 0.43 -1.93; Ga 1.03 -1.84 1.15; Ga 0.40 2.37 0.95; O -2.43 0.63 -1.22; O 0.28 -0.75 -2.96; O 1.20 -0.88 2.79; O 2.25 1.93 1.12; O -0.28 1.90 2.57; O 2.80 -1.60 0.74; O -1.25 3.13 0.06; In -1.62 -3.01 0.13; Ga -2.78 2.02 -0.04", "imaginary_wavenumber_cm⁻¹": 615, "over_the_lowest_site_eV": {"r²SCAN": 1.61, "HSE06": 1.55, "DD-PBE0": 1.58, "HISS": 1.71, "HSE06, relaxed": 1.53}, "prefactor_from_r²SCAN's_lowest_site_THz": {"100 °C": 2200.0, "200 °C": 1200.0, "300 °C": 780.0, "400 °C": 590.0}, "share_of_the_network's_resistance_in_r²SCAN": {"100 °C": "0%", "400 °C": "0%"}, "sets_the_barrier_in": ["r²SCAN", "DD-PBE0", "HISS"]}], "long-range_barrier_eV": {"r²SCAN": 1.61, "HSE06": 1.56, "DD-PBE0": 1.58, "HISS": 1.71, "HSE06, relaxed": 1.56}, "its_range_across_methods": {"eV": 0.15, "percent_of_their_mean": 9}, "that_barrier_plus_the_lowest_site's_formation_energy_eV": {"r²SCAN": 0.3, "HSE06": 0.46, "DD-PBE0": 0.88, "HISS": 0.83, "HSE06, relaxed": 0.5}, "level_(+1/−1)_between_the_lowest_forms,_with_H⁻_alone_at_−1,_from_the_conduction_edge_eV": {"r²SCAN": 1.06, "HSE06": 0.87, "DD-PBE0": 0.45, "HISS": 0.54, "HSE06, relaxed": 0.84}, "that_level_with_the_lower_of_H⁻_and_a_hydroxyl_beside_two_trapped_electrons_eV": {"r²SCAN": 0.97, "HSE06": 0.72, "DD-PBE0": 0.3, "HISS": 0.41, "HSE06, relaxed": 0.68}, "methods_agree_on_that_one's_sign": true, "diffusivity": {"100 °C": {"log10_of_D_in_cm²/s": {"r²SCAN": -21.7, "HSE06": -22.0, "DD-PBE0": -22.3, "HISS": -23.8, "HSE06, relaxed": -22.0}, "range_in_decades": 2.1, "log10_of_D_at_the_edge": "the same", "proton's_over_deuteron's_in_r²SCAN": 3.3}, "200 °C": {"log10_of_D_in_cm²/s": {"r²SCAN": -17.4, "HSE06": -17.6, "DD-PBE0": -17.8, "HISS": -19.0, "HSE06, relaxed": -17.6}, "range_in_decades": 1.6, "log10_of_D_at_the_edge": "the same", "proton's_over_deuteron's_in_r²SCAN": 2.3}, "300 °C": {"log10_of_D_in_cm²/s": {"r²SCAN": -14.6, "HSE06": -14.7, "DD-PBE0": -14.9, "HISS": -15.8, "HSE06, relaxed": -14.7}, "range_in_decades": 1.2, "log10_of_D_at_the_edge": "the same", "proton's_over_deuteron's_in_r²SCAN": 1.9}, "400 °C": {"log10_of_D_in_cm²/s": {"r²SCAN": -12.6, "HSE06": -12.7, "DD-PBE0": -12.8, "HISS": -13.6, "HSE06, relaxed": -12.7}, "range_in_decades": 1.0, "log10_of_D_at_the_edge": "the same", "proton's_over_deuteron's_in_r²SCAN": 1.7}}, "Arrhenius_fit_of_D": {"activation_energy_eV": {"r²SCAN": 1.5, "HSE06": 1.54, "DD-PBE0": 1.57, "HISS": 1.69, "HSE06, relaxed": 1.54}, "log10_of_D0_in_cm²/s": {"r²SCAN": -1.4, "HSE06": -1.2, "DD-PBE0": -1.1, "HISS": -1.0, "HSE06, relaxed": -1.2}}, "notes": ["The defect was undone at 39 minima of charge +1, and the film gained under 0.05 eV at each.", "At 1 of these sites and saddles the modes failed, or didn't suit a minimum or a saddle, so the others' stand in."], "run_times": ["rough r²SCAN relaxations of a search, in our DFT code, 45 runs (174 atoms): 39 to 308 s each on 4 vCPUs (AMD EPYC, Intel Xeon).", "rough r²SCAN searches for saddles, from guesses or nudged elastic bands, with their descents, in our DFT code, 240 runs (175 atoms): 93 to 4,491 s each on 4 vCPUs (AMD EPYC, Intel Xeon).", "rough r²SCAN searches for saddles, from guesses or nudged elastic bands, with their descents, in our DFT code, 25 runs (175 atoms): 88 to 1,500 s each on 8 vCPUs (AMD EPYC, Intel Xeon).", "r²SCAN relaxation and single point, in our DFT code, 7 runs (175 atoms): 619 to 1,245 s each on 8 vCPUs (Intel Xeon).", "single points in HSE06, DD-PBE0, HISS, with the search for lower states, in our DFT code, 14 runs (175 atoms): 658 to 3,944 s each on 16 vCPUs (AMD EPYC, Intel Xeon).", "HSE06 relaxation and single point, in our DFT code, 7 runs (175 atoms): 415 to 2,235 s each on 16 vCPUs (AMD EPYC, Intel Xeon).", "the whole cell's rough r²SCAN force constants, by finite differences, in our DFT code, 19 runs (175 atoms): 138 to 202 s each on one H100.", "r²SCAN saddle search and single point, in our DFT code, 15 runs (175 atoms): 186 to 1,062 s each on 8 vCPUs (AMD EPYC, Intel Xeon).", "HSE06 saddle search and single point, in our DFT code, 7 runs (175 atoms): 622 to 2,998 s each on 16 vCPUs (AMD EPYC, Intel Xeon).", "the whole cell's rough r²SCAN force constants, by finite differences, in our DFT code, 3 runs (175 atoms): 8,519 to 8,861 s each on 4 vCPUs (AMD EPYC).", "single points in HSE06, DD-PBE0, HISS, with the search for lower states, in our DFT code, 8 runs (175 atoms): 41 to 77 s each on one H100.", "HSE06 saddle search and single point, in our DFT code, 8 runs (175 atoms): 28 to 66 s each on one H100.", "the molecule H₂ in each method, in our DFT code (2 atoms): 59 s on one H200."]}